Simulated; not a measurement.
{"formula": "Li6CuB4O10", "space_group": "P-1", "property": "shifts of the vibrations at Γ with pressure", "method": {"name": "harmonic modes at Γ, from force constants by displacements in r²SCAN, in cells with 2% less and more volume, with the shape and atoms relaxed, in the same magnetic order", "program": "The DFT code, with our own scripts for the modes and their slopes", "known_error": "We haven't tested a magnet's slopes against measurement, but in 14 insulators without moments, half of 62 measured slopes, all under 10 cm⁻¹ per GPa, were met within 0.4."}, "notes": ["A Grüneisen parameter is −d ln ν/d ln V, and a slope is that times the frequency over the bulk modulus, both at zero pressure and 0 K.", "In our tests, two codes' Grüneisen parameters differed by up to 0.15 for lines above 170 cm⁻¹, and mostly by up to 0.4 for those from 90 to 150, and none under 90 was compared. For a line near 90 cm⁻¹ that pressure softens fast, they were −5.9 and −4.4.", "Polar modes are taken at their transverse frequencies.", "The cell's angles change too, so the axes' changes needn't add up to the volume's.", "The remaining notes are on the crystal's structure and ground state.", "r²SCAN can choose the wrong magnetic order, or give one to a crystal that really has none."], "caution": "The crystal's structure or ground state is in some doubt; see the notes after the results.", "structure": {"cell": {"a": 3.285, "b": 6.686, "c": 9.246, "alpha": 78.58, "beta": 90.11, "gamma": 86.31}, "sites": [["Li", "2i", 0.0285, 0.4798, 0.3555], ["Li", "2i", 0.4316, 0.7903, 0.531], ["Li", "2i", 0.4805, 0.6531, 0.1245], ["Cu", "1a", 0, 0, 0], ["B", "2i", 0.1275, 0.1483, 0.6852], ["B", "2i", 0.3769, 0.7771, 0.7886], ["O", "2i", 0.031, 0.2014, 0.816], ["O", "2i", 0.0561, 0.2806, 0.5546], ["O", "2i", 0.328, 0.959, 0.6761], ["O", "2i", 0.3225, 0.7851, 0.9311], ["O", "2i", 0.4707, 0.6066, 0.7326]], "relaxed_in": "r²SCAN", "starting_structure": "a calculated one from the Materials Project"}, "values": {"highest_mode_slope_cm-1_per_GPa": 7.3, "highest_mode_gruneisen_parameter": 0.26, "least_gruneisen_parameter_of_modes_from_50_cm-1": -0.5, "modes": [{"frequency_cm-1": 89, "symmetry": "Au", "allowed_in": "infrared", "gruneisen_parameter": 0.5, "slope_cm-1_per_GPa": 0.8, "kinetic_energy_and_motion": "O 60%, Cu 28%"}, {"frequency_cm-1": 98, "symmetry": "Ag", "allowed_in": "Raman", "gruneisen_parameter": -0.4, "slope_cm-1_per_GPa": -0.8, "kinetic_energy_and_motion": "O 92%"}, {"frequency_cm-1": 108, "symmetry": "Ag", "allowed_in": "Raman", "gruneisen_parameter": 0.6, "slope_cm-1_per_GPa": 1.3, "kinetic_energy_and_motion": "O 69%, Li 21%"}, {"frequency_cm-1": 127, "symmetry": "Ag", "allowed_in": "Raman", "gruneisen_parameter": -0.2, "slope_cm-1_per_GPa": -0.6, "kinetic_energy_and_motion": "O 77%"}, {"frequency_cm-1": 144, "symmetry": "Au", "allowed_in": "infrared", "gruneisen_parameter": -0.5, "slope_cm-1_per_GPa": -1.3, "kinetic_energy_and_motion": "O 60%, Cu 33%"}, {"frequency_cm-1": 159, "symmetry": "Au", "allowed_in": "infrared", "gruneisen_parameter": 1.6, "slope_cm-1_per_GPa": 4.7, "kinetic_energy_and_motion": "O 77%, Li 18%; bends B₂O₅ groups"}, {"frequency_cm-1": 176, "symmetry": "Ag", "allowed_in": "Raman", "gruneisen_parameter": 1.55, "slope_cm-1_per_GPa": 5.1, "kinetic_energy_and_motion": "O 81%"}, {"frequency_cm-1": 178, "symmetry": "Ag", "allowed_in": "Raman", "gruneisen_parameter": 1.04, "slope_cm-1_per_GPa": 3.4, "kinetic_energy_and_motion": "O 61%, Li 24%, B 15%"}, {"frequency_cm-1": 180, "symmetry": "Au", "allowed_in": "infrared", "gruneisen_parameter": 1.14, "slope_cm-1_per_GPa": 3.8, "kinetic_energy_and_motion": "O 42%, Cu 28%, Li 27%"}, {"frequency_cm-1": 213, "symmetry": "Au", "allowed_in": "infrared", "gruneisen_parameter": 0.1, "slope_cm-1_per_GPa": 0.4, "kinetic_energy_and_motion": "O 64%, Cu 18%, Li 17%"}, {"frequency_cm-1": 220, "symmetry": "Ag", "allowed_in": "Raman", "gruneisen_parameter": 0.35, "slope_cm-1_per_GPa": 1.5, "kinetic_energy_and_motion": "O 72%"}, {"frequency_cm-1": 233, "symmetry": "Au", "allowed_in": "infrared", "gruneisen_parameter": 0.45, "slope_cm-1_per_GPa": 2.0, "kinetic_energy_and_motion": "O 49%, Cu 26%, Li 19%"}, {"frequency_cm-1": 238, "symmetry": "Ag", "allowed_in": "Raman", "gruneisen_parameter": 0.64, "slope_cm-1_per_GPa": 2.8, "kinetic_energy_and_motion": "O 87%; turns B₂O₅ groups"}, {"frequency_cm-1": 246, "symmetry": "Au", "allowed_in": "infrared", "gruneisen_parameter": 0.26, "slope_cm-1_per_GPa": 1.2, "kinetic_energy_and_motion": "O 62%, Cu 18%"}, {"frequency_cm-1": 272, "symmetry": "Ag", "allowed_in": "Raman", "gruneisen_parameter": 0.55, "slope_cm-1_per_GPa": 2.8, "kinetic_energy_and_motion": "O 69%, Li 16%"}, {"frequency_cm-1": 273, "symmetry": "Au", "allowed_in": "infrared", "gruneisen_parameter": 1.19, "slope_cm-1_per_GPa": 6.1, "kinetic_energy_and_motion": "Li 52%, O 28%"}, {"frequency_cm-1": 286, "symmetry": "Ag", "allowed_in": "Raman", "gruneisen_parameter": 1.54, "slope_cm-1_per_GPa": 8.2, "kinetic_energy_and_motion": "Li 69%, O 27%"}, {"frequency_cm-1": 315, "symmetry": "Au", "allowed_in": "infrared", "gruneisen_parameter": 0.87, "slope_cm-1_per_GPa": 5.1, "kinetic_energy_and_motion": "Li 64%, O 25%"}, {"frequency_cm-1": 323, "symmetry": "Au", "allowed_in": "infrared", "gruneisen_parameter": 1.74, "slope_cm-1_per_GPa": 10.5, "kinetic_energy_and_motion": "Li 76%, O 20%"}, {"frequency_cm-1": 329, "symmetry": "Ag", "allowed_in": "Raman", "gruneisen_parameter": 1.59, "slope_cm-1_per_GPa": 9.8, "kinetic_energy_and_motion": "Li 56%, O 39%"}, {"frequency_cm-1": 340, "symmetry": "Au", "allowed_in": "infrared", "gruneisen_parameter": 0.87, "slope_cm-1_per_GPa": 5.5, "kinetic_energy_and_motion": "Li 46%, O 32%, Cu 21%"}, {"frequency_cm-1": 341, "symmetry": "Ag", "allowed_in": "Raman", "gruneisen_parameter": 0.78, "slope_cm-1_per_GPa": 5.0, "kinetic_energy_and_motion": "Li 55%, O 41%"}, {"frequency_cm-1": 369, "symmetry": "Au", "allowed_in": "infrared", "gruneisen_parameter": 1.08, "slope_cm-1_per_GPa": 7.5, "kinetic_energy_and_motion": "Li 54%, O 42%"}, {"frequency_cm-1": 377, "symmetry": "Ag", "allowed_in": "Raman", "gruneisen_parameter": 1.09, "slope_cm-1_per_GPa": 7.7, "kinetic_energy_and_motion": "Li 66%, O 32%"}, {"frequency_cm-1": 391, "symmetry": "Au", "allowed_in": "infrared", "gruneisen_parameter": 0.57, "slope_cm-1_per_GPa": 4.2, "kinetic_energy_and_motion": "O 51%, Li 20%, Cu 20%"}, {"frequency_cm-1": 409, "symmetry": "Ag", "allowed_in": "Raman", "gruneisen_parameter": 1.12, "slope_cm-1_per_GPa": 8.6, "kinetic_energy_and_motion": "Li 79%, O 19%"}, {"frequency_cm-1": 420, "symmetry": "Ag", "allowed_in": "Raman", "gruneisen_parameter": 1.51, "slope_cm-1_per_GPa": 11.8, "kinetic_energy_and_motion": "Li 80%, O 18%"}, {"frequency_cm-1": 434, "symmetry": "Au", "allowed_in": "infrared", "gruneisen_parameter": 1.38, "slope_cm-1_per_GPa": 11.2, "kinetic_energy_and_motion": "Li 74%, O 21%"}, {"frequency_cm-1": 454, "symmetry": "Ag", "allowed_in": "Raman", "gruneisen_parameter": 0.67, "slope_cm-1_per_GPa": 5.7, "kinetic_energy_and_motion": "Li 57%, O 37%"}, {"frequency_cm-1": 461, "symmetry": "Au", "allowed_in": "infrared", "gruneisen_parameter": 0.43, "slope_cm-1_per_GPa": 3.7, "kinetic_energy_and_motion": "O 45%, Li 38%"}, {"frequency_cm-1": 493, "symmetry": "Ag", "allowed_in": "Raman", "gruneisen_parameter": 1.19, "slope_cm-1_per_GPa": 10.9, "kinetic_energy_and_motion": "Li 74%, O 23%"}, {"frequency_cm-1": 495, "symmetry": "Ag", "allowed_in": "Raman", "gruneisen_parameter": 0.81, "slope_cm-1_per_GPa": 7.5, "kinetic_energy_and_motion": "O 52%, Li 40%"}, {"frequency_cm-1": 498, "symmetry": "Au", "allowed_in": "infrared", "gruneisen_parameter": 1.2, "slope_cm-1_per_GPa": 11.1, "kinetic_energy_and_motion": "Li 57%, O 37%"}, {"frequency_cm-1": 506, "symmetry": "Au", "allowed_in": "infrared", "gruneisen_parameter": 1.17, "slope_cm-1_per_GPa": 11.0, "kinetic_energy_and_motion": "Li 63%, O 32%"}, {"frequency_cm-1": 512, "symmetry": "Ag", "allowed_in": "Raman", "gruneisen_parameter": 0.9, "slope_cm-1_per_GPa": 8.6, "kinetic_energy_and_motion": "Li 72%, O 23%"}, {"frequency_cm-1": 529, "symmetry": "Ag", "allowed_in": "Raman", "gruneisen_parameter": 1.29, "slope_cm-1_per_GPa": 12.7, "kinetic_energy_and_motion": "Li 48%, O 48%"}, {"frequency_cm-1": 533, "symmetry": "Au", "allowed_in": "infrared", "gruneisen_parameter": 1.0, "slope_cm-1_per_GPa": 10.0, "kinetic_energy_and_motion": "Li 51%, O 43%"}, {"frequency_cm-1": 560, "symmetry": "Au", "allowed_in": "infrared", "gruneisen_parameter": 1.05, "slope_cm-1_per_GPa": 11.0, "kinetic_energy_and_motion": "Li 70%, O 27%"}, {"frequency_cm-1": 570, "symmetry": "Au", "allowed_in": "infrared", "gruneisen_parameter": 0.86, "slope_cm-1_per_GPa": 9.1, "kinetic_energy_and_motion": "Li 72%, O 22%"}, {"frequency_cm-1": 588, "symmetry": "Ag", "allowed_in": "Raman", "gruneisen_parameter": 0.92, "slope_cm-1_per_GPa": 10.1, "kinetic_energy_and_motion": "Li 69%, O 28%"}, {"frequency_cm-1": 661, "symmetry": "Ag", "allowed_in": "Raman", "gruneisen_parameter": 0.23, "slope_cm-1_per_GPa": 2.8, "kinetic_energy_and_motion": "O 71%, B 21%; bends B₂O₅ groups"}, {"frequency_cm-1": 663, "symmetry": "Au", "allowed_in": "infrared", "gruneisen_parameter": 0.23, "slope_cm-1_per_GPa": 2.8, "kinetic_energy_and_motion": "O 73%, B 22%; bends B₂O₅ groups"}, {"frequency_cm-1": 680, "symmetry": "Au", "allowed_in": "infrared", "gruneisen_parameter": 0.05, "slope_cm-1_per_GPa": 0.6, "kinetic_energy_and_motion": "O 71%, B 27%; bends B₂O₅ groups"}, {"frequency_cm-1": 684, "symmetry": "Ag", "allowed_in": "Raman", "gruneisen_parameter": 0.04, "slope_cm-1_per_GPa": 0.6, "kinetic_energy_and_motion": "O 51%, B 44%; bends B₂O₅ groups"}, {"frequency_cm-1": 690, "symmetry": "Au", "allowed_in": "infrared", "gruneisen_parameter": -0.22, "slope_cm-1_per_GPa": -2.8, "kinetic_energy_and_motion": "B 73%, O 26%; bends B₂O₅ groups"}, {"frequency_cm-1": 691, "symmetry": "Ag", "allowed_in": "Raman", "gruneisen_parameter": -0.21, "slope_cm-1_per_GPa": -2.7, "kinetic_energy_and_motion": "B 63%, O 36%; bends B₂O₅ groups"}, {"frequency_cm-1": 713, "symmetry": "Au", "allowed_in": "infrared", "gruneisen_parameter": -0.09, "slope_cm-1_per_GPa": -1.1, "kinetic_energy_and_motion": "B 60%, O 39%; bends B₂O₅ groups"}, {"frequency_cm-1": 718, "symmetry": "Ag", "allowed_in": "Raman", "gruneisen_parameter": 0.02, "slope_cm-1_per_GPa": 0.3, "kinetic_energy_and_motion": "B 51%, O 44%; bends B₂O₅ groups"}, {"frequency_cm-1": 846, "symmetry": "Au", "allowed_in": "infrared", "gruneisen_parameter": 0.24, "slope_cm-1_per_GPa": 3.8, "kinetic_energy_and_motion": "O 79%, B 15%; stretches B–O symmetrically"}, {"frequency_cm-1": 853, "symmetry": "Ag", "allowed_in": "Raman", "gruneisen_parameter": 0.22, "slope_cm-1_per_GPa": 3.4, "kinetic_energy_and_motion": "O 86%; stretches B–O symmetrically"}, {"frequency_cm-1": 1014, "symmetry": "Ag", "allowed_in": "Raman", "gruneisen_parameter": 0.23, "slope_cm-1_per_GPa": 4.4, "kinetic_energy_and_motion": "O 96%; stretches B–O"}, {"frequency_cm-1": 1023, "symmetry": "Au", "allowed_in": "infrared", "gruneisen_parameter": 0.24, "slope_cm-1_per_GPa": 4.5, "kinetic_energy_and_motion": "O 98%; stretches B–O"}, {"frequency_cm-1": 1161, "symmetry": "Ag", "allowed_in": "Raman", "gruneisen_parameter": 0.2, "slope_cm-1_per_GPa": 4.4, "kinetic_energy_and_motion": "B 59%, O 40%; stretches B–O"}, {"frequency_cm-1": 1170, "symmetry": "Au", "allowed_in": "infrared", "gruneisen_parameter": 0.23, "slope_cm-1_per_GPa": 5.0, "kinetic_energy_and_motion": "B 59%, O 40%; stretches B–O"}, {"frequency_cm-1": 1304, "symmetry": "Au", "allowed_in": "infrared", "gruneisen_parameter": 0.19, "slope_cm-1_per_GPa": 4.5, "kinetic_energy_and_motion": "B 70%, O 30%; stretches B–O"}, {"frequency_cm-1": 1320, "symmetry": "Ag", "allowed_in": "Raman", "gruneisen_parameter": 0.19, "slope_cm-1_per_GPa": 4.8, "kinetic_energy_and_motion": "B 70%, O 29%; stretches B–O symmetrically"}, {"frequency_cm-1": 1369, "symmetry": "Au", "allowed_in": "infrared", "gruneisen_parameter": 0.3, "slope_cm-1_per_GPa": 7.6, "kinetic_energy_and_motion": "B 76%, O 24%; stretches B–O antisymmetrically"}, {"frequency_cm-1": 1379, "symmetry": "Ag", "allowed_in": "Raman", "gruneisen_parameter": 0.29, "slope_cm-1_per_GPa": 7.5, "kinetic_energy_and_motion": "B 74%, O 25%; stretches B–O antisymmetrically"}, {"frequency_cm-1": 1453, "symmetry": "Au", "allowed_in": "infrared", "gruneisen_parameter": 0.26, "slope_cm-1_per_GPa": 6.9, "kinetic_energy_and_motion": "B 72%, O 27%; stretches B–O antisymmetrically"}, {"frequency_cm-1": 1518, "symmetry": "Ag", "allowed_in": "Raman", "gruneisen_parameter": 0.26, "slope_cm-1_per_GPa": 7.3, "kinetic_energy_and_motion": "B 72%, O 28%; stretches B–O antisymmetrically"}], "bulk_modulus_GPa": 54, "percent_change_of_axes_for_1_percent_of_volume": {"a": 0.6, "b": 0.32, "c": 0.13}}, "ground_state": {"method": "r²SCAN", "program": "dft", "energy_above_hull_meV_per_atom": 11, "magnetic_order": "ferromagnetic", "kind_of_order_is_decided_in_this_method": false}, "notes_on_the_results": {"notes": ["A separate calculation of its harmonic spectrum, by frozen waves, found no imaginary mode at its own wavevectors.", "The remaining notes are on the crystal's structure and ground state.", "The magnetic order is undecided, since the lowest states are too close to rank with confidence.", "Without a U, the gap in r²SCAN of a compound with moments on an open d shell can be several times too narrow."]}, "run_times": {"this_property": ["r²SCAN relaxation in a fixed cell, 11 runs (21 atoms, 200 k-points, spin-polarised): from 32 s (4 steps) to 69 s (6 steps) on 16 vCPUs (AMD EPYC), summing to 8.6 min.", "r²SCAN finite-difference Γ-point phonons with their ground state, 3 runs (21 atoms, 96 k-points, spin-polarised): 12 to 14 min each on 16 vCPUs (Intel Xeon), summing to 38 min.", "Together these used 12 vCPU-hours."]}}